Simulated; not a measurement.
{"material": "amorphous In₇₃Sn₂₇ oxide", "nominal_atomic_percent": {"In": 27.7, "O": 62.05, "Sn": 10.25}, "how_its_cells_were_made": "The learned potential PET-MAD-S 1.6 cooled 6 melts of about 101 atoms (starting temperature 3600 to 3900 K) at 78 to 260 K/ps, with its pressure corrected to DFT's, to 45% of their starting temperature, and then to 300 K in a few ps. VASP, in r²SCAN+rVV10 without spin, then relaxed each glass's atoms and volume at 0 K. Springs kept the hot anions from pairing. So fast a quench leaves more disorder than a real glass has, and the composition may really crystallise or unmix.", "cell": "Number 1 of 6. One cell's values scatter about the glass's.", "atoms_in_the_cell": {"In": 28, "O": 62, "Sn": 10}, "structure": {"method": "A learned potential's quench, last relaxed in r²SCAN+rVV10 by our DFT code.", "cubic_cell_side_angstrom": 11.005, "positions_angstrom": {"In": [[6.35, 6.19, 5.99], [3.84, 4.14, 4.47], [6.42, 4.58, 8.91], [0.61, 6.86, 9.61], [1.45, 6.92, 6.25], [7.26, 9.72, 7.54], [9.5, 2.0, 4.39], [9.2, 8.91, 4.86], [3.98, 10.56, 2.61], [0.65, 4.17, 4.96], [1.67, 9.43, 0.21], [5.27, 10.1, 10.45], [5.15, 1.72, 7.83], [3.19, 5.65, 0.7], [4.47, 2.53, 0.07], [8.49, 1.65, 10.18], [1.34, 2.3, 10.28], [10.34, 9.65, 7.84], [7.14, 0.44, 2.05], [0.92, 7.25, 2.57], [8.86, 8.85, 10.58], [10.27, 4.29, 0.98], [10.21, 10.42, 2.07], [6.77, 8.56, 2.82], [3.23, 4.66, 7.92], [1.23, 10.04, 4.77], [8.26, 3.35, 6.88], [4.32, 10.33, 5.76]], "O": [[2.77, 3.71, 0.11], [8.73, 0.14, 0.66], [10.04, 3.83, 3.52], [4.73, 6.05, 4.77], [5.48, 4.5, 0.73], [7.58, 7.66, 6.86], [6.35, 1.9, 0.78], [3.43, 9.24, 9.95], [7.48, 8.08, 0.85], [3.46, 1.4, 1.69], [5.09, 8.92, 4.25], [5.57, 3.5, 3.39], [10.47, 7.98, 6.39], [2.44, 6.6, 8.43], [9.66, 7.61, 9.01], [0.95, 10.44, 6.78], [4.57, 6.73, 10.56], [3.54, 8.91, 7.25], [8.08, 7.42, 4.01], [4.81, 0.91, 9.76], [10.91, 8.95, 3.57], [5.38, 7.1, 2.22], [8.53, 3.34, 0.5], [10.35, 2.21, 9.35], [1.64, 7.11, 0.43], [7.25, 2.42, 8.64], [10.26, 6.13, 1.94], [8.33, 10.07, 3.19], [6.44, 4.28, 6.79], [0.15, 5.74, 7.48], [8.65, 10.31, 9.08], [2.3, 8.08, 4.8], [10.62, 8.91, 0.66], [0.45, 2.54, 1.19], [7.37, 5.94, 10.03], [2.42, 4.93, 5.95], [10.41, 3.12, 6.33], [5.67, 0.41, 3.7], [1.23, 10.86, 1.72], [4.62, 3.49, 8.95], [3.42, 0.64, 7.24], [1.77, 0.34, 9.95], [0.96, 8.98, 9.06], [8.59, 5.4, 5.61], [7.8, 2.16, 3.1], [0.13, 4.87, 10.15], [0.03, 0.82, 3.76], [7.88, 1.8, 5.64], [2.07, 3.13, 3.82], [1.72, 3.29, 8.39], [6.02, 0.1, 6.68], [2.73, 5.91, 2.77], [0.17, 6.16, 4.45], [7.67, 5.34, 2.3], [2.9, 0.09, 4.31], [5.0, 6.13, 7.77], [8.94, 10.26, 6.35], [6.0, 8.83, 9.01], [4.65, 2.57, 5.8], [2.89, 8.75, 2.23], [8.92, 4.75, 8.27], [5.66, 10.01, 1.44]], "Sn": [[6.96, 3.55, 1.81], [2.39, 10.35, 8.3], [10.82, 3.9, 8.34], [9.19, 5.74, 3.65], [1.64, 1.66, 2.54], [6.17, 2.04, 4.64], [6.36, 6.39, 0.61], [3.87, 7.45, 3.56], [4.23, 7.68, 8.76], [9.25, 6.55, 7.29]]}}, "density": {"method": "The volume that VASP's r²SCAN+rVV10 gave after the learned potential's quench.", "known_error": "It was 4% from the measured density (root mean square) in 45 oxide glasses and dense films.", "g_per_cm3": 6.72}, "thermal_conductivity": {"method": "Calculated by the harmonic theory of Allen and Feldman, in r²SCAN+rVV10 without spin, by our plane-wave PAW DFT code. That relaxed the cell's atoms again at its volume, to 0.003 eV/Å, and found its force constants by perturbation theory, at 500 eV and Γ. They were interpolated to 4×4×4 wavevectors, with the long-ranged forces of the Born charges. A mode's diffusivity sums its couplings to the others by the heat flux, and we gave that sum's delta function a Gaussian's standard deviation of 1 meV, which is four spacings of the lower half of the modes. The modes have Bose–Einstein statistics, and the structure is frozen at every temperature. Anharmonicity, the long free paths of sound waves, any electrons' heat and a film's interfaces are left out.", "known_error": "It usually reads low, and it failed its check on films. For about 55 bulk oxide glasses at room temperature, it gave a median 0.8 of the measured value, and 0.65 to 1.1 for eight in ten. About a quarter of those were measured as diffusivities, which we multiplied by our own heat capacities. For 19 oxide and nitride films the median was 0.8 too, but that range was 0.5 to 1.6, and it predicted the changes between one laboratory's films no better than assuming none. In–Zn and In–Ga–Zn oxides read 0.45 to 0.75, and no oxide of Hf or Zr could be checked. Other temperatures are nearly unchecked, and the cold values can be much lower still, as Si₃N₄'s was at 100 K.", "at_300_k_w_per_m_k": 0.743, "along_x_y_and_z_at_300_k_w_per_m_k": [0.778, 0.661, 0.789], "by_temperature_w_per_m_k": {"100 K": 0.428, "150 K": 0.554, "200 K": 0.641, "250 K": 0.701, "300 K": 0.743, "400 K": 0.794, "500 K": 0.821, "600 K": 0.837}}, "dielectric_response": {"method": "Perturbation theory in r²SCAN+rVV10 by our DFT code, on a shifted 2×2×2 mesh, with the ions' part from the harmonic modes at Γ. One soft mode can dominate that part in a cell.", "known_error": "These weren't themselves checked against measurements. In 356 oxide cells both constants were a median 2% above those of a method in VASP, whose static constant erred by about 25% against measured oxides. That one was 1.6 to 1.8 times too high for five of nine films with much La or Zr, and only 0.4 to 0.6 of the four highest measured constants, those of Nb₂O₅, SrTa₂O₆, LaLuO₃ and a bismuth borate.", "electronic_dielectric_constant": 4.45, "static_dielectric_constant": 16.4, "mean_born_charges_e": {"In": 3.29, "O": -2.13, "Sn": 3.97}}, "notes_on_the_results": {"remarks": ["1 of the 6 melts showed Bragg peaks at first, and ended amorphous only when cooled again, faster."]}, "run_times": ["r²SCAN+rVV10 relaxation, perturbation theory with a field and Allen–Feldman sums in our DFT code (100 atoms): 617 s on 16 vCPUs (AMD EPYC)."]}